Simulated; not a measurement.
{"formula": "Hg2GeO4", "space_group": "Fddd", "property": "point defect", "of": {"defect": "Ge vacancy"}, "method": {"name": "HSE06 supercell at one k-point, with the atoms held where r²SCAN+rVV10 left them after a search in PBEsol, and corrected for its size", "program": "VASP 6.6.1, with our DFT code for the band gap and the permittivities, and pydefect 0.10.1 for the correction"}, "notes": ["Charges from +4 to −4 were calculated, in a supercell of 56 atoms whose images lie 10.2 Å apart. There, at one mean-value k-point, away from Γ, VASP relaxed 71 defect structures with PBEsol, and then, with r²SCAN+rVV10, the best at each charge that the defect held. A relaxation stops, often at its first step in the second functional, once it is predicted to gain under 4 meV more in the first or 8 meV in the second, and that gain is counted. One that runs out of steps may have up to 50 meV left. The size correction (after Kumagai and Oba) uses a static permittivity of 8.8 to 14.6 by axis.", "VASP then ran HSE06 on seven of the defect's structures and on the perfect cell, with the atoms held. Those are the states that were stable in r²SCAN or might become so, and the hybrid hasn't tested any other charge. The valence-band top is the perfect cell's highest level, moved by r²SCAN's step from its k-point to the true top, and the gap of 2.3 eV is HSE06's by our DFT code. These values leave out spin–orbit coupling, which hardly changes the ground state's gap.", "Only the nearest neighbours are listed, so longer bonds may be left out.", "The remaining notes are on the crystal's structure and ground state.", "The gap in r²SCAN+rVV10 is typically 20 to 30% too narrow, by our tests."], "caution": "Some of these results are doubtful; see the notes after them.", "structure": {"origin_choice": 2, "cell": {"a": 6.639, "b": 10.483, "c": 11.529}, "sites": [["Hg", "16f", 0.125, 0.4512, 0.125], ["Ge", "8a", 0.125, 0.125, 0.125], ["O", "32h", 0.0187, 0.268, 0.4584]], "relaxed_in": "r²SCAN+rVV10", "starting_structure": "a measured one from the Crystallography Open Database"}, "values": {"host_band_gap_eV": 2.29, "stable_charges": [3, 2, 1, 0, -2], "further_charges_may_be_stable": true, "transition_levels": [{"charges": "+3/+2", "above_valence_band_eV": 0.45, "below_conduction_band_eV": 1.84}, {"charges": "+2/+1", "above_valence_band_eV": 1.16, "below_conduction_band_eV": 1.13}, {"charges": "+1/0", "above_valence_band_eV": 1.22, "below_conduction_band_eV": 1.07}, {"charges": "0/-2", "above_valence_band_eV": 2.25, "below_conduction_band_eV": 0.04}]}, "ground_state": {"method": "r²SCAN+rVV10", "program": "our DFT code", "energy_above_hull_meV_per_atom": 18, "magnetic_order": "none"}, "notes_on_the_results": {"notes": ["As the Fermi level rises through the gap, the defect's charge goes from +3 to +2, then +1, then 0, then −2. (+3/+2) lies 0.45 eV above the valence-band top and 1.84 eV below the conduction-band bottom. (+2/+1) lies 1.16 eV above the valence-band top and 1.13 eV below the conduction-band bottom. (+1/0) lies 1.22 eV above the valence-band top and 1.07 eV below the conduction-band bottom. (0/−2) lies 2.25 eV above the valence-band top and 0.04 eV below the conduction-band bottom. It takes more than one electron at once, but there the charge −1 lies 0.02 eV higher, so near that a negative U isn't shown.", "Counting from the valence-band top, the study from r²SCAN+rVV10's energies, in the same gap, has (+3/+1) at 0.82 eV; (+1/0) at 1.33 eV; (0/−1) at 1.96 eV; (−1/−2) at 2.14 eV.", "At a charge of −2, its 4 nearest O (at first 1.76 Å away) move by up to 0.2 Å outwards and 0.3 Å inwards, and two O have formed a bond of 1.43 Å. At a charge of 0, one O atom nearby moves 1.7 Å, into the empty site, and then has 2 O at 1.43 Å. At a charge of +1, with one unpaired electron and 75% of the atoms' spin on two O, one O atom nearby moves 1.7 Å, into the empty site, and then has 2 O at 1.40 Å. At a charge of +2, one O atom nearby moves 1.5 Å, into the empty site, and then has 2 O at 1.37 to 1.48 Å, while one other O atom moves 1.5 Å towards the site, and 4 atoms have between them formed 3 O–O bonds of 1.37 to 1.48 Å. At a charge of +3, with one unpaired electron and 76% of the atoms' spin on two O, one O atom nearby moves 2.0 Å, into the empty site, and then has 1 O at 1.31 Å, while one other O atom moves 1.7 Å, and 4 atoms have between them formed 2 O–O bonds of 1.29 Å.", "At a charge of +3, HSE06 leaves a force of 2.1 eV/Å, net of any in the perfect cell, on an atom, so that state might gain up to some tenths of an eV by relaxing.", "At a charge of −2 or above, the vacancy's holes can bond the anions around it in many ways. So further starting structures brought those anions together, or moved one towards the empty site. The most promising new structures, if any, were also relaxed in r²SCAN+rVV10, and count where it finds them clearly lower. A still lower one isn't ruled out. That near the conduction-band bottom, and at so high a charge, (0/−2) may not lie in the gap at all, given the error of the correction for the cell's size.", "The charge +1 is stable by only 0.03 eV, which is within this method's error, so it may not be stable at all.", "The remaining notes are on the crystal's structure and ground state.", "Learned potentials relaxed some other structures of this formula and put them higher, and DFT didn't calculate them, so one may still be lower."], "on_the_method": {"known_error": "This sort of defect wasn't checked systematically, but donors' levels deeper than 0.1 eV were 0.3 eV from measured ones on average, and anion vacancies' 0.5 eV."}}, "run_times": {"this_property": ["Our DFT code, r²SCAN single point, 2 runs (14 atoms): 8 s (45 k-points) and 15 s (6×6×6 k-mesh) on 4 vCPUs (AMD EPYC).", "Our DFT code, r²SCAN single point with band energies, 3 runs (14 atoms): from 8 s (45 k-points, bands at 12 k-points) to 14 s (45 k-points, bands at 58 k-points) on 4 vCPUs (AMD EPYC), summing to 33 s.", "Our DFT code, HSE06 single point with band energies (14 atoms, 105 k-points, bands at 3 k-points): 2.0 min on 16 vCPUs (AMD EPYC).", "Our DFT code, r²SCAN DFPT Γ-point phonons, permittivity and Born charges with their ground state (14 atoms, 5×5×5 k-mesh, further k-points of its own for the field's response): 86 s on 16 vCPUs (AMD EPYC).", "pydefect, finite-size charge corrections, 74 runs: 1 to 3 s each on 4 vCPUs, summing to 2.5 min.", "Its runs, timed or not, include those on the perfect crystal, and the semilocal search for the defect's structures."]}}